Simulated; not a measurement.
{"formula": "Sc3AsTe", "space_group": "P2_1/m", "property": "magnetic ground state among collinear orders", "method": {"name": "r²SCAN", "program": "dft", "known_error": "On metals with no moment on V to Ni or in an f shell in our tests, it told rightly whether a magnet has a net moment or is an antiferromagnet in 4 of 7, gave moments to 7 of 18 that have no magnetic order, and made weak magnets' moments several times too large. Its competing phases and elements may have used one too. Put on one zero, their energies agreed within 0.13 meV per atom in nine of ten, but about one magnetic run in fifty ended in another state."}, "notes": ["The moments are spins alone, and a site's is that within a sphere whose radius is about 0.4 of its atom's shortest bond.", "A label such as Sc1 counts that element's sites, in the structure's order.", "The values with spin–orbit coupling rest on a further run, with no atom moved and the spins started along c. All the others leave it out."], "caution": "Some of these results are doubtful; see the notes after them.", "structure": {"cell": {"a": 6.461, "b": 3.988, "c": 8.858, "beta": 95.59}, "sites": [["Sc", "2e", 0.0176, 0.25, 0.1686], ["Sc", "2e", 0.5234, 0.25, 0.1706], ["Sc", "2e", 0.6881, 0.25, 0.5846], ["As", "2e", 0.7394, 0.25, 0.9176], ["Te", "2e", 0.2081, 0.25, 0.6515]], "relaxed_in": "r²SCAN", "starting_structure": "a calculated one from the Alexandria database"}, "values": {"magnetic_order": "antiferromagnetic", "kind_of_order_is_decided_in_this_method": false, "net_moment_μB_per_formula_unit": 0.0, "site_moments_μB": {"Sc1": [0.23, -0.23], "Sc2": [0.14, -0.14], "Sc3": [0.14, -0.14]}, "with_spin_orbit": {"sizes_of_spin_moments_μB": {"Sc": 0.17}}, "without_it_on_the_same_k_points": {"sizes_of_spin_moments_μB": {"Sc": 0.17}}, "list_of_orders": [{"order": "the ground state's order (spins opposed in all of the Sc1–Sc2 pairs at 3.27 Å, all of the Sc2–Sc3 pairs at 3.33 Å, all of the Sc3–Sc3 pairs at 3.38 Å, none of the Sc1–Sc1 pairs at 3.58 Å, none of the Sc2–Sc3 pairs at 5.45 Å, none of the Sc1–Sc3 pairs at 5.96 Å and all of the Sc3–Sc3 pairs at 6.46 Å)", "energy_meV_per_magnetic_atom": -2.5}, {"order": "spins opposed in all of the Sc1–Sc2 pairs at 3.27 Å, all of the Sc2–Sc3 pairs at 3.33 Å, none of the Sc3–Sc3 pairs at 3.38 Å, all of the Sc1–Sc1 pairs at 3.58 Å, all of the Sc2–Sc3 pairs at 5.45 Å, all of the Sc1–Sc3 pairs at 5.96 Å and all of the Sc3–Sc3 pairs at 6.46 Å", "energy_meV_per_magnetic_atom": -2.5}, {"order": "spins opposed in all of the Sc1–Sc2 pairs at 3.27 Å, all of the Sc2–Sc3 pairs at 3.33 Å, none of the Sc3–Sc3 pairs at 3.38 Å, none of the Sc1–Sc1 pairs at 3.58 Å, all of the Sc2–Sc3 pairs at 5.45 Å, all of the Sc1–Sc3 pairs at 5.96 Å and all of the Sc3–Sc3 pairs at 6.46 Å", "energy_meV_per_magnetic_atom": -1.7}, {"order": "parallel spins", "energy_meV_per_magnetic_atom": 0}]}, "ground_state": {"method": "r²SCAN", "program": "dft", "energy_above_hull_meV_per_atom": 66}, "notes_on_the_results": {"notes": ["By their coarse meshes of k-points, the list's energies can be several meV off.", "The magnetic order is undecided, since the lowest states are too close to rank with confidence. One of them has a net moment of 0.9 μB per formula unit, and the values are for another. Spins are parallel out to 3.20 Å, and opposed in all of the Sc1–Sc2 pairs at 3.27 Å and in all of the Sc2–Sc3 pairs at 3.33 Å. The pairs that Te bridges at over 140° are Sc–Te–Sc at 5.96 Å (163°), all parallel; and Sc–Te–Sc at 6.46 Å (159°), all opposed. DFT often gives a metal weak moments that the real one lacks, so this one's may not be real.", "This is the lowest state found from 27 collinear starts. The list's distances and energies, per Sc, are from rougher runs with fewer k-points, on the structure relaxed from parallel spins. With the full k-points, and relaxed only where that promised a gain, this state lies 3.0 meV per Sc below parallel spins. Relaxing this order promised next to no gain, so its structure is the one to which the parallel start relaxed. The list leaves out further states, from −0.4 up."]}}